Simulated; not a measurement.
{"formula": "CaY5Te6", "space_group": "C2/m", "property": "orbital make-up of the electronic states", "method": {"name": "r²SCAN+rVV10, with Löwdin's projections of the states", "program": "our DFT code", "known_error": "In our tests on 61 crystals, our DFT code and VASP agreed within 0.05 eV on a centre and 1 point on a share nine times in ten, but another choice of orbitals often changes a share by 10 to 60% of itself, and typically moves a centre by 0.1 eV, or by 0.3 for an early metal's d and 0.7 for a metal's p."}, "notes": ["Our DFT code projects the states on free atoms' orbitals, made orthogonal by Löwdin's method, and our own script averages over energy, so counts and shares are approximate.", "A shell's centre is the mean energy of the middle 80% of its filled states, over all its element's atoms, and its marks are the means around their 10% and 90% points. Its count includes its share of the bonds, so a formally empty shell has one too.", "Energies are from the Fermi level, and states are counted down to −17 eV. A shell may have gaps between its marks, so its centre is a mean and needn't be a level. Weight in a distant band can pull a mark far out, and the centre too.", "Densities of states are of both spins, and are converged to about 5%, except beside narrow peaks and in dips. Those at the Fermi level are averaged over about 0.1 eV, so beside a steep edge they take in its tail.", "The rest of the states lies in shells that aren't named, such as most elements' outer s, or in no orbital, as between the atoms. Most metals' empty p shells aren't projected on, so their neighbours' counts and shares take in part of that weight.", "The empty d shell of Ca is projected on for the shares, and not for the counts.", "The d shells of Ca and Y are wide enough to take in part of the neighbours' states, so their weight in the filled states and at the Fermi level can be too high.", "These states are calculated without spin–orbit coupling, which would split Te 5p."], "structure": {"cell": {"a": 7.538, "b": 13.114, "c": 7.533, "beta": 109.64}, "sites": [["Ca", "2a", 0, 0, 0], ["Y", "2d", 0, 0.5, 0.5], ["Y", "4g", 0, 0.3322, 0], ["Y", "4h", 0, 0.1651, 0.5], ["Te", "4i", 0.2514, 0, 0.7522], ["Te", "8j", 0.2489, 0.3332, 0.7481]], "relaxed_in": "r²SCAN+rVV10", "starting_structure": "a calculated one from the Alexandria database"}, "values": {"filled_shells": {"Y 4d": {"electrons_per_atom": 2.3, "centre_eV": null, "lower_mark_eV": null, "upper_mark_eV": -0.3}, "Te 5s": {"electrons_per_atom": 1.6, "centre_eV": -12.92, "lower_mark_eV": -13.3, "upper_mark_eV": -12.7}, "Te 5p": {"electrons_per_atom": 4.6, "centre_eV": -4.59, "lower_mark_eV": -5.8, "upper_mark_eV": -3.6}}, "states_at_the_fermi_level_per_eV_per_atom": 0.47, "mean_states_per_eV_per_atom_in_ranges_from_the_fermi_level": {"−1.5 to 0 eV": 0.27, "−0.3 to 0 eV": 0.44, "0 to 0.3 eV": 0.52, "0 to 1.5 eV": 0.87}, "shares_at_the_fermi_level_percent": {"Y 4d": 79, "Te 5p": 7, "Ca 3d": 5, "Te 5s": 1, "the rest": 8}, "states_at_the_fermi_level_per_eV_per_atom_of_its_element": {"Ca 3d": 0.26, "Y 4d": 0.9, "Te 5s": 0.007, "Te 5p": 0.07}}, "ground_state": {"method": "r²SCAN+rVV10", "program": "our DFT code", "energy_above_hull_meV_per_atom": 35, "magnetic_order": "none"}, "notes_on_the_results": {"notes": ["Part of Y 4d lies far down, among the s bands, which pull its lower mark down to −9.3 eV, and can pull its centre too, which comes out at −3.35 eV, so neither is given as a value.", "Within 1.5 eV of the Fermi level the density of states, per eV and atom and averaged over about 0.1 eV, is highest (1.45) at the upper end of that range. Within 1.5 eV of the Fermi level it is lowest (0.073) at the lower end of that range."]}, "run_times": {"this_property": ["Our DFT code, r²SCAN+rVV10 single point with density of states, 2 runs (12 atoms, 180 k-points, 1,210-point k-mesh for the density of states): 74 to 78 s each on 16 vCPUs (AMD EPYC).", "Of these, the runs added for the analysis of the shells (methods run: r²SCAN+rVV10) used 20 vCPU-minutes.", "Of these, the runs added for the analysis of the Fermi level (methods run: r²SCAN+rVV10) used 21 vCPU-minutes.", "A calculation may also rest on runs that weren't added for it."]}}